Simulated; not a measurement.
{"formula": "Nd3CoAlS7", "space_group": "P6_3", "property": "vacancy", "of": {"defect": "Nd vacancy", "charge": 0}, "method": {"name": "r²SCAN supercell, relaxed in a fixed cell", "program": "our DFT code", "known_error": "In 25 pure metals the vacancy's energy was 0.3 eV from the measured one on average and up to 1.1 eV off, and five vacancies other than O's in compounds with a gap were 0.2 to 1.1 eV too low; no alloy or metallic compound was checked, and of magnetic compounds only two oxides, whose O vacancies were 0.3 and 0.9 eV too high."}, "notes": ["Only the neutral defect was calculated, though in a crystal with a gap a charged one may cost less.", "The remaining notes are on the crystal's structure and ground state.", "Nd is calculated as trivalent, with its 4f electrons held in the core, so their moment and levels are left out. Its PAW file is pslibrary's, regenerated with an added f projector that was set by agreement with VASP.", "r²SCAN can choose the wrong magnetic order, or give one to a crystal that really has none."], "caution": "The crystal's structure or ground state is in some doubt; see the notes after the results.", "values": {"formation_energy_with_its_atom_put_in_its_element_eV": null, "element_as": null, "change_of_net_moment_without_4f_moments_muB": null}, "structure": {"cell": {"a": 9.903, "c": 6.196}, "sites": [["Nd", "6c", 0.153, 0.3765, 0], ["Co", "2a", 0, 0, 0.3145], ["Al", "2b", "1/3", "2/3", 0.4237], ["S", "2b", "1/3", "2/3", 0.7826], ["S", "6c", 0.0961, 0.23, 0.5806], ["S", "6c", 0.095, 0.5719, 0.278]], "relaxed_in": "r²SCAN", "starting_structure": "a calculated one from the Materials Project"}, "ground_state": {"method": "r²SCAN", "program": "our DFT code", "energy_above_hull_meV_per_atom": 12, "magnetic_order_without_4f_moments": "antiferromagnetic", "kind_of_order_is_decided_in_this_method": false}, "notes_on_the_results": {"notes": ["Its energy isn't settled. It changes the moments of atoms over 5.0 Å away by up to 2.5 μB, so the supercell has left the crystal's magnetic state. In a supercell of 96 atoms that repeats every 11.7 Å, the calculation gave 7.07 eV for the vacancy on Nd, against double hcp Nd (space group P6_3/mmc). Relaxed again without the vacancy, the supercell stays 0.06 eV above the undistorted crystal, so the vacancy is set against the undistorted one, with only 0.05 eV taken off for that. The cell's net moment changed by 5.00 μB. A lone vacancy's energy in this crystal may be very different, so nothing here counts as a value. A learned potential (PET-OMat) gave DFT its first guess. 24 further starting structures for DFT had a new bond between two of the vacancy's anions, or one anion moved into the empty site. Those gave no clearly lower form.", "The remaining notes are on the crystal's structure and ground state.", "In its magnetic order, a distortion shifts atoms by up to 0.02 Å, which is averaged out in the structure that is given.", "Without a U, the gap in r²SCAN of a compound with moments on an open d shell can be several times too narrow."]}, "run_times": {"this_property": ["The learned potential PET-OMat, relaxations of a supercell with a vacancy (95 atoms, 3 defect positions): 55 s on 16 vCPUs (Intel Xeon).", "Our DFT code, r²SCAN relaxation in a fixed cell, 31 runs (9 k-points, spin-polarised): from 4.9 min (95 atoms, 9 steps) to 17 min (95 atoms, 28 steps) on 16 vCPUs, summing to 5.4 h.", "Our DFT code, r²SCAN single point, 9 runs (spin-polarised): from 41 s (48 atoms, 18 k-points) to 6.8 min (95 atoms, 24 k-points) on 16 vCPUs (AMD EPYC), summing to 41 min.", "Together these used 98 vCPU-hours.", "Its runs, timed or not, include those on the perfect crystal, but not any shared ones behind its element's energy."]}}